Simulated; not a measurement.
{"formula": "CuAu8Ga2", "space_group": "C2/m", "property": "electric field gradients and quadrupole couplings", "method": {"name": "r²SCAN", "program": "dft", "known_error": "These runs use's own PAW data, which differ from the ground state's."}, "notes": ["The gradients are for atoms at rest. Vzz is the tensor's principal value of largest size. A coupling is the size of eQVzz/h, for the isotope's tabulated quadrupole moment Q (Stone, IAEA, INDC(NDS)-0833, 2021). A site's number counts its element's sites in the structure's order.", "Spin–orbit coupling is left out, which can move the gradients at and beside Au. In our tests it moved some heavy elements' by next to nothing, and Bi's in Bi₂Se₃ by over half."], "caution": "Some of these results are doubtful; see the notes after them.", "structure": {"cell": {"a": 12.223, "b": 7.117, "c": 4.689, "beta": 103.7}, "sites": [["Cu", "2a", 0, 0, 0], ["Au", "4i", 0.2198, 0, 0.0996], ["Au", "4i", 0.3521, 0, 0.6746], ["Au", "8j", 0.0723, 0.2988, 0.7853], ["Ga", "4i", 0.1268, 0, 0.5291]], "relaxed_in": "r²SCAN", "starting_structure": "a calculated one from the Alexandria database"}, "values": {"sites": {"Cu": {"Vzz_1e21_V_per_m2": 4.26, "asymmetry": 0.16, "isotope": "63Cu", "quadrupole_coupling_size_MHz": 22.7, "highest_NQR_line_MHz": 11.4}, "Au1": {"Vzz_1e21_V_per_m2": 18.5, "asymmetry": 0.55, "Vzz_axis": "along b", "isotope": "197Au", "quadrupole_coupling_size_MHz": 244, "highest_NQR_line_MHz": 128}, "Au2": {"Vzz_1e21_V_per_m2": -17.8, "asymmetry": 0.64, "Vzz_axis": "at 81° to its shortest bond (to Ga)", "isotope": "197Au", "quadrupole_coupling_size_MHz": 236, "highest_NQR_line_MHz": 125}, "Au3": {"Vzz_1e21_V_per_m2": 9.85, "asymmetry": 0.84, "Vzz_axis": "at 85° to its shortest bond (to Cu)", "isotope": "197Au", "quadrupole_coupling_size_MHz": 130, "highest_NQR_line_MHz": 72.4}, "Ga": {"Vzz_1e21_V_per_m2": -7.68, "asymmetry": 0.41, "isotope": "69Ga", "quadrupole_coupling_size_MHz": 31.7, "highest_NQR_line_MHz": 16.3}}}, "ground_state": {"method": "r²SCAN", "program": "dft", "energy_above_hull_meV_per_atom": 46, "magnetic_order": "none"}, "notes_on_the_results": {"notes": ["By Löwdin's projections in the DFT code, Au1's d orbitals hold 9.69 electrons, and dxy + dx²−y² − (dxz + dyz)/2 − dz² is −0.11, with z along the axis of Vzz; Au2's d orbitals hold 9.75 electrons, and dxy + dx²−y² − (dxz + dyz)/2 − dz² is +0.03, with z along the axis of Vzz; Au3's d orbitals hold 9.72 electrons, and dxy + dx²−y² − (dxz + dyz)/2 − dz² is 0.00, with z along the axis of Vzz. These counts move charge from anions to cations, so they compare only between sites with like neighbours, and to about 0.03 electron. A positive imbalance makes Vzz more positive, but uneven p orbitals, which aren't counted, often outweigh it.", "The gradient at Au1, Au2 and Au3 is less sure than the known error says. Those of linear gold(I) were 11 to 38% too small, and those of square-planar gold(III) up to 1.9 mm/s off, most of all where the measured one is near zero.", "At Cu and Ga, a coarser mesh of k-points may change the gradient by up to a quarter, or by 0.04 × 10²¹ V/m² where it is small.", "Where the asymmetry is near 1, Vzz's sign and axis say little."]}, "run_times": {"this_property": ["r²SCAN single point with electric field gradients (11 atoms, 972 k-points): 37 s on 16 vCPUs (Intel Xeon).", "r²SCAN single point with electric field gradients on a coarser k-mesh as a check (11 atoms, 480 k-points): 40 s on 4 vCPUs (Intel Xeon).", "r²SCAN single point (11 atoms, 480 k-points): 17 s on 16 vCPUs (AMD EPYC).", "Together these used 17 vCPU-minutes."]}}